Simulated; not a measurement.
{"formula": "Li2CeBr6", "space_group": "P-31m", "property": "band gap", "method": {"name": "HSE06, without phonons or spin–orbit coupling, but for the values that name the coupling", "program": "dft", "known_error": "In our three tests on gaps that end in an empty f level, HSE06 without spin–orbit coupling lay 0 to 1.1 eV above the measured optical gap."}, "notes": ["The change that spin–orbit coupling makes to the gap is from HSE06 made self-consistent with it.", "The remaining notes are on the crystal's structure and ground state.", "r²SCAN leaves the 4f electron of trivalent Ce at the Fermi level, which can make an insulator a metal. A partly filled 4f shell has several states in r²SCAN, and a calculation can end in one that is up to 0.1 eV per atom above the lowest."], "caution": "The crystal's structure or ground state is in some doubt; see the notes after the results.", "structure": {"cell": {"a": 6.838, "c": 6.28}, "sites": [["Li", "2c", "1/3", "2/3", 0], ["Ce", "1a", 0, 0, 0], ["Br", "6k", 0.3385, 0, 0.2464]], "relaxed_in": "r²SCAN+rVV10", "starting_structure": "a calculated one, made by putting other elements into a structure from the Materials Project or the Crystallography Open Database and relaxing it with the learned potential PET-OMat"}, "values": {"band_gap_eV": 2.58, "gap_type": "indirect", "valence_top_at": "K", "conduction_bottom_at": "A", "least_direct_gap_eV": 2.64, "least_direct_gap_at": "K", "band_gap_with_spin_orbit_eV": 2.39, "gap_type_with_spin_orbit": "indirect, but nearly direct", "valence_top_with_spin_orbit_at": "Γ", "least_direct_gap_with_spin_orbit_eV": 2.42}, "ground_state": {"method": "r²SCAN+rVV10", "program": "dft", "energy_above_hull_meV_per_atom": 0, "band_gap_eV": 1.45, "magnetic_order": "none"}, "notes_on_the_results": {"notes": ["The remaining notes are on the crystal's structure and ground state.", "Its Ce comes out tetravalent, with no moment, which is doubtful in a compound without N, O, F or Cl: in our tests Ce was trivalent in all 30 such compounds that had a gap and a measured structure, though most of their formulas ask for that. So the real crystal, if it exists, may have moments on Ce, and then a narrower gap or none, whatever the method's usual error."]}, "run_times": {"this_property": ["HSE06 single point with band energies, 2 runs (9 atoms): 38 s (36 k-points, bands at 4 k-points) and 77 s (80 k-points, bands at 5 k-points) on 16 vCPUs (AMD EPYC).", "r²SCAN+SOC single point with band energies (9 atoms, 36 k-points, with a search for the band edges over many further k-points): 7 s on 16 vCPUs (AMD EPYC).", "HSE06+SOC single point (9 atoms, 36 k-points): 78 s on 16 vCPUs (AMD EPYC).", "r²SCAN single point, 2 runs (9 atoms): 6 s (4×4×4 k-mesh) and 6 s (150 k-points) on 4 vCPUs (AMD EPYC).", "r²SCAN single point with band energies, 2 runs (9 atoms, 4×4×4 k-mesh): 10 s (bands at 41 k-points) and 11 s (bands at 49 k-points) on 4 vCPUs (AMD EPYC).", "Together these used 56 vCPU-minutes."]}}